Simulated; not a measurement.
{"formula": "Cr3Pd12Zn", "space_group": "P4/mmm", "property": "magnetic moments under pressure", "method": {"name": "r²SCAN, from cells of slightly less and more volume with the shape and atoms relaxed, at 0 K", "program": "dft", "known_error": "In our tests of r²SCAN on three strongly magnetic metals, the net moment's fall with pressure was within 12% of the measured one in two of them, but three times too small in YFe₂, and in 29 crystals whose d ln m/d ln V was 1 or more, another meta-GGA found no magnetic order in half, and typically differed by a factor of two in the rest."}, "notes": ["The remaining notes are on the crystal's structure and ground state.", "r²SCAN puts the magnetic metals Cr, Fe and Co too low in energy beside many of their compounds, so one that has been made can seem unstable, most of all where that element is among its competing phases.", "r²SCAN can give a metal moments that are too large, or that the real one lacks, and can choose the wrong order."], "structure": {"cell": {"a": 3.89, "c": 15.512}, "sites": [["Cr", "1a", 0, 0, 0], ["Cr", "2g", 0, 0, 0.2508], ["Pd", "1c", 0.5, 0.5, 0], ["Pd", "1d", 0.5, 0.5, 0.5], ["Pd", "2h", 0.5, 0.5, 0.2504], ["Pd", "4i", 0, 0.5, 0.1256], ["Pd", "4i", 0, 0.5, 0.3754], ["Zn", "1b", 0, 0, 0.5]], "relaxed_in": "r²SCAN", "starting_structure": "a calculated one from the Alexandria database"}, "values": {"log_moment_slope_with_log_volume": 0.57, "hydrostatic_bulk_modulus_GPa": 169}, "ground_state": {"method": "r²SCAN", "program": "dft", "energy_above_hull_meV_per_atom": 7, "magnetic_order": "antiferromagnetic"}, "notes_on_the_results": {"notes": ["With 2% less and more volume (steps of 0.02 in ln V), and the shape and atoms relaxed, in the same magnetic order, the pressure changes by +3.57 and −3.20 GPa, which is a bulk modulus of 169 GPa. Each 1% of volume changes a by 0.34% and c by 0.33%.", "The integral of the spin density's size, which is 0.74 μB per atom, changes by −1.16% when squeezed and by +1.13% when stretched, so d ln m/d ln V is 0.57."]}, "run_times": {"this_property": ["r²SCAN relaxation in a fixed cell, 7 runs (32 atoms, 243 k-points, spin-polarised): from 54 s (1 step) to 2.7 min (4 steps) on 16 vCPUs (Intel Xeon), summing to 13 min."]}}